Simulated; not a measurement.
{"formula": "VFeNiIr", "space_group": "Pmmm", "property": "magnetic moments under pressure", "method": {"name": "r²SCAN, from cells of slightly less and more volume with the shape and atoms relaxed, at 0 K", "program": "dft", "known_error": "In our tests of r²SCAN on three strongly magnetic metals, the net moment's fall with pressure was within 12% of the measured one in two of them, but three times too small in YFe₂, and in 29 crystals whose d ln m/d ln V was 1 or more, another meta-GGA found no magnetic order in half, and typically differed by a factor of two in the rest."}, "notes": ["The values leave out spin–orbit coupling.", "The remaining notes are on the crystal's structure and ground state.", "r²SCAN puts the magnetic metals Cr, Fe and Co too low in energy beside many of their compounds, so one that has been made can seem unstable, most of all where that element is among its competing phases.", "r²SCAN can give a metal moments that are too large, or that the real one lacks, and can choose the wrong order."], "values": {"log_moment_slope_with_log_volume": 1.74, "hydrostatic_bulk_modulus_GPa": 219}, "structure": {"cell": {"a": 3.649, "b": 3.658, "c": 3.72}, "sites": [["V", "1a", 0, 0, 0], ["Fe", "1d", 0.5, 0, 0.5], ["Ni", "1g", 0, 0.5, 0.5], ["Ir", "1f", 0.5, 0.5, 0]], "relaxed_in": "r²SCAN", "starting_structure": "a calculated one from the Alexandria database"}, "ground_state": {"method": "r²SCAN", "program": "dft", "energy_above_hull_meV_per_atom": 18, "magnetic_order": "ferrimagnetic"}, "notes_on_the_results": {"notes": ["With 2% less and more volume (steps of 0.02 in ln V), and the shape and atoms relaxed, in the same magnetic order, the pressure changes by +4.60 and −4.17 GPa, which is a bulk modulus of 219 GPa. Each 1% of volume changes a by 0.34%, b by 0.26% and c by 0.40%.", "The integral of the spin density's size, which is 1.28 μB per atom, changes by −3.49% when squeezed and by +3.47% when stretched, so d ln m/d ln V is 1.74. The net moment changes by −0.017 and +0.016 μB per formula unit."]}, "run_times": {"this_property": ["r²SCAN relaxation in a fixed cell, 6 runs (4 atoms, 4,056 k-points, spin-polarised, 1 step): 16 to 20 s each on 16 vCPUs (AMD EPYC), summing to 1.8 min."]}}